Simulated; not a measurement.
{"film": "RhSi", "face": "MnP-type RhSi(011)", "precursor": "[RhCl(CO)2]2", "co_reactants": ["SiH4", "H2"], "about": "A calculated cycle of thermal atomic layer deposition (ALD), in growth on one face of the film itself, so it says nothing of nucleation on another material. Its values are calculated, and use a measurement only where they say so. The precursor and the process may never have been tried, and volatility wasn't calculated. * marks an adsorbed species, (g) a gas and (s) a solid. Formulas show which atoms are joined, and no multiple bonds.", "caveat": "In rev-vdW-DF2's tests of this slab with Cl, CO and an adatom, a finer k-mesh than the energies' moved an energy of adsorption by up to 0.02 eV (1.2%), and more held layers by 0.05 eV (3.8%), where the percentages are of those energies' mean size. The film is taken to be this form of the crystal, though it may grow in another, or be amorphous.", "series": ["Thermal ALD on MnP-type RhSi(011) with SiH4 and then H2, in which the metal's precursor changes", "Thermal ALD on MnP-type RhSi(011) from [RhCl(CO)2]2, in which the co-reactant changes", "Thermal ALD from [RhCl(CO)2]2 and SiH4 and then H2, in which the film or its face changes"], "conditions": "[RhCl(CO)2]2 at 10 Pa for 2 s, then SiH4 at 100 Pa for 10 s, then H2 at 100 Pa for 10 s, each followed by 5 s in vacuum. Single RhCl(CO)2 units are in equilibrium with larger molecules, which are taken to land as such units with no barrier.", "method": {"slab": "The slab was cut from the crystal at rev-vdW-DF2's lattice (a = 5.570, b = 3.107, c = 6.393 Å), and is 7.0 Å thick, with its lowest 50% of atoms held and Si outermost. In rev-vdW-DF2 it had the lowest surface energy of 38 endings of 9 low-index faces that aren't polar, each in its smallest cell, at chemical potentials midway between those of the film's equilibria with its two neighbouring solids.", "dft": "Plane-wave PAW DFT in our DFT code. Each adsorbed fragment and each step was calculated alone on a slab about 11 to 14 Å wide. Learned potentials proposed poses and paths, and rev-vdW-DF2 gave the structures and the adsorbates' harmonic vibrations. r²SCAN+rVV10, optB88-vdW and RPBE are single points on those. optB88-vdW is close kin to rev-vdW-DF2, so their agreement shows little. RPBE has no dispersion, and can leave a molecule unbound on those structures, which acts as a false barrier to its landing, so its kinetics means little for bulky precursors.", "network": "The steps were listed by rule: the loss of each ligand, the scissions of small fragments, chosen transfers of H and of ligands, and the ways to volatile products. A step outside that list may be faster. A metal complex or silane that any of our cycles doses is taken only in the pose in which it lands, even where a step makes it on the face. Some have a form that is lower by 0.2 to about 2 eV, so such a step can be far too slow. No step here joins C* to C2*, which can matter. ", "rates": "Harmonic transition-state theory, on the adsorbates' own modes less a saddle's lowest, with those under 50 cm⁻¹ raised to that, and ideal gases with their full entropy. There's no tunnelling, and equivalent paths count once. Diffusion and a molecule's landing in its adsorbed state are assumed to have no barrier. An atom joins or leaves a solid, with no barrier, as a bare adatom. On a flat face a lone one usually lies well above the solid, so the last ligand may leave more easily at a real step or island. A metal atom can also do so with one of the face's O, as at a kink, and in a further run with one halogen. Either can give etching, which may or may not be real. Where DFT's layers of a compound film's own elements, or of Al or Zn, gather into islands, atoms also pass straight between those and the solids, which can speed etching as well as growth, though a step's values are a lone adatom's. Other atoms first have to leave theirs.", "simulation": "Our own mean-field rate equations, with 15 sites a nm² and nothing fitted to measurements, ran from the clean face for up to 100 cycles. Residues can go on building up for thousands, so even a growth that isn't marked as still changing may later fall, or stop. By-products never return, one with a metal, Si or B but no C or H leaves no faster than its vapour pressure in that functional allows (where it isn't also a reactant, and the calculated solids and 100 Pa of O2 can make it up; RPBE's is often many powers of ten above the others', and can give false etching), and the face keeps its structure. In a cycle, residues stay on top and block the face, and a solid that their chemical potentials favour is only noted. The precursor was also run by itself, on the steps that all its cycles on this face share, and once more with its metal's carbides, nitrides, oxides and phosphides free to grow and one atomic layer of the film within reach. Any carbon of its own can also become graphite, with no barrier, in a third such run, and in no other. In those three its own O, and its N except on a nitride, are crowded as its other fragments are. No other solid has a surface of its own, so the model can miss the growth of an oxide that ends a real window. The cycles ended sooner only where they repeated exactly, or were very slow to integrate. Any others are marked as still changing if their deposit varied by over 5% plus 0.005 atoms a nm² in the last 30, unless they swing. A swing's mean can depend on the time steps. The metal and each calculated compound of the film's two elements can grow, with no barrier to nucleation or to mixing, though a bare metal atom reaches a compound only through its pure solid, and one atomic layer of the earlier film can react in each cycle, or in the whole of a reactant's run by itself. Many windows rest on that depth. Si or B that nothing takes up stays adsorbed, so its dose limits itself by assumption. Bare foreign adatoms that are under 1e-20 a site name no solid, unless the face also holds islands of them, or bare carbon chains. A gas whose solids weren't calculated is assumed to have another halide's vapour pressure: RhCl3 takes RhI3's. In rev-vdW-DF2 at 300 °C, 37 pairs of one metal's like chlorides, bromides and iodides, of which at least one was under 100 Pa, differed by a mean 0.8 powers of ten (6% of the free energy of vaporisation), and Mo's and Rh's fluorides by up to 4.", "crowding": "A fragment's binding weakens as in DFT's layers of it, or of one with the same two or more atoms other than H, and steeply beyond the densest, which a small cell can make too sharp for a large ligand. Any other, and NH3, is raised by the layer's spreading pressure times its van der Waals footprint, and if it's volatile by at most its binding. Any attraction in DFT's layers is left out, unless single atoms gather into islands. A gas with a calculated vapour pressure counts as volatile above 1e-4 Pa, a sharp switch that can itself start or stop the growth. Only this cycle's own layers lend their curves, so another cycle on this face may crowd the same fragment differently. A molecule that may lie on top of the layer takes almost no room, so one that evaporates slowly can pile up past a layer. A metal complex's saddle is raised as its reactants are, and any other by the mean of its two sides. There are no hydrogen bonds between unlike species, so NH3 and H2O are hindered too much. In 5678 of our rev-vdW-DF2 calculations of a fragment or a saddle in a layer of another, made after this rule was chosen, the mean rise was 0.52 eV, and 0.80 eV by this rule, whose mean error was 0.50 eV (77% of the rises' mean size). 40% of those layers were of O, CO, Cl or F, and 75% on pure metals. A full layer can jam, since a step's products need their whole size in it, which can give a false lack of growth. Growth can be very sensitive to those sizes: making one residue 7% smaller cut one cycle's a hundredfold, and giving fragments that differ only in H their own sizes, in place of one, moved some onsets by over 200 K, in several functionals alike. The model also assumes that H crowds only H, that bare metal atoms crowd only each other, that a co-reactant's own O, N, halogen, Si, B, Al or Zn species crowd only each other (but for O beside a halide or oxide precursor), and that all the rest crowd each other. In DFT's layers those groups do crowd each other. The assumption stands in for a real layer's defects and for reactions on top of it, so the groups' amounts can add up to more than a real face holds. One further run has a single group."}, "checks_against_measurements": ["This model missed our pass mark against published processes (70% of each outcome right, and temperatures within 50 K, better than guessing their median and 75% in order). So did an earlier version, whose cases guided its changes. It ran at its own doses, on flat faces, and is fitted to no case, but wasn't built blind to any. Growth counted, self-limited or not, at any temperature that the paper tried, unless one foreign solid stayed favoured. The figures are rev-vdW-DF2's. Its new cases are too few for a pass. Of 6 processes that grew the metal, it grew it in 3, but all of those are just old cases with one more dose. In 6 that grew an oxide or a nitride, it grew no metal, but nothing else either. For 7 precursors, its temperatures of decomposition were a mean 219 K from the published ones (42% of the absolute temperature; +162 K with its sign), or 120 K (23%; +40 K) if their carbon can become graphite, against 85 K for guessing their median. Many of the published ones are only upper bounds, and one is disputed. On the old cases, which are no test of the changes, it grew the metal in 19 of the 24 that did (RPBE in 4, and rev-vdW-DF2 in 2 if every adsorbate crowds every other), and wrongly in 3 of the 11 that didn't. It was off by 78 K (16%; +58 K) in 18 lowest reported temperatures of growth, against 47 K for guessing, and by 267 K (50%; +255 K) in 8 of decomposition, or 126 K (24%; +37 K) with graphite, against 86 K. Temperatures outside 50 to 650 °C count as those ends, and without graphite 9 of the 15 precursors didn't decompose below 650 °C. Most of the processes that grew the metal burn the ligands of Ru, Rh or Ir, and none confirms the model's growth from a chloride, or of a silicide or an aluminide.", "Against the tabulated enthalpies of 26 whole reactions of 12 precursors (halides, carbonyls and RuO₄), for each molecule of precursor, the mean absolute error was 1.57 eV (47% of the mean size) in rev-vdW-DF2, 1.59 (47%) in r²SCAN+rVV10, 1.94 (57%) in optB88-vdW and 1.76 (52%) in RPBE. Every one was too far uphill in every method, so the methods' spread doesn't show this error. VASP repeated three of them in all but RPBE, and was a further 0.05 to 0.36 eV uphill (2% to 13% of the error). In rev-vdW-DF2, 93 differences between them of over 0.3 eV (5.1 on average) were 15% off, and 95% had the right sign. So rev-vdW-DF2 missed our pass mark (0.5 eV and 15%). For 3 that burn two precursors' ligands, the mean absolute error was 5.53 eV (8.9% of the mean size) in rev-vdW-DF2, 4.46 (7.1%) in r²SCAN+rVV10, 5.67 (9.1%) in optB88-vdW and 4.88 (7.8%) in RPBE. So rev-vdW-DF2 missed our pass mark (the same).", "Against 15 barriers of small molecules on Ru, Rh, Ir and NiAl, derived from measurements (three are those of functionals that match molecular beams, one of them RPBE), the mean absolute error was 0.41 eV (46% of the mean size) in rev-vdW-DF2, 0.50 (55%) in r²SCAN+rVV10, 0.35 (39%) in optB88-vdW and 0.16 (18%) in RPBE. On average rev-vdW-DF2 put the 7 from the gas 0.56 eV (77%) too low, the 5 splittings on the surface 0.29 eV (31%) too low and the 3 recombinations 0.28 eV (22%) too high. In rev-vdW-DF2, 29 differences between them of over 0.2 eV (0.87 on average) were 58% off, and 86% had the right sign. So rev-vdW-DF2 missed our pass mark (0.2 eV and 25%, with differences under 50% off and 85% right in sign). RPBE met it. Trends between faces are barely tested. No measured case had a halogen, a precursor or a large ligand, or was on Mo or a silicide.", "Against 9 binding energies of H, O and small molecules on Ru, Rh and Ir, derived from measurements, the mean absolute error was 0.33 eV (29% of the mean size) in rev-vdW-DF2, 0.49 (43%) in r²SCAN+rVV10, 0.33 (29%) in optB88-vdW and 0.29 (25%) in RPBE. In rev-vdW-DF2, all of them were too strong. RPBE's error is mostly that of NH₃ and two alkanes, which it binds too weakly or not at all. In rev-vdW-DF2, 7 differences between them of over 0.2 eV (0.61 on average) were 25% off, and 100% had the right sign. So rev-vdW-DF2 missed our pass mark (0.2 eV and 25%, with differences under 50% off and 85% right in sign). Trends between faces are barely tested. No measured case had a halogen, a precursor or a large ligand, or was on Mo or a compound."], "this_network": {"fragments": 58, "steps": {"with a saddle": 88, "with no saddle on their lowest proposed path": 2, "with an estimated top": 2, "dropped, since a fragment of theirs falls apart by itself": 1}, "layers": 16}, "how_steps_are_given": "Each functional's list is the reaction energy and the barrier (electronic, in eV), and log10 of the rate constant per second at 200, 300 and 400 °C. All are for the bare face, and count from reactants that lie apart, so crowding changes them. A rate is the constant times each reactant's coverage, and a landing's is for one site at its dose's pressure. The bonds and the prefactor are rev-vdW-DF2's, and the prefactor goes with the electronic barrier at 300 °C. The lists of fastest steps rank only scissions, chosen transfers and desorption, and not additions or most other reverse steps, which may be faster.", "cycle": {"simulation": "rev-vdW-DF2's at 275 °C", "outcome": "self-limited growth; a dose converts or removes nearly all of the main solid within reach, so the amounts may depend on that assumed depth", "its last cycle's balance for each Rh atom, to two figures, without traces but with side reactions, which an endless supply of gas can make huge": "0.41 [RhCl(CO)2]2(g) + 0.18 RhCl(CO)2(g) + 1.8 SiH4(g) → 0.33 Rh3Si4(s) + 0.067 SiHCl3(g) + 0.34 SiCl2(g) + 2 CO(g) + 3.4 H2(g) + 0.097 HCl(g)", "route": "One closed route along that cycle's net flows, for one unit of Rh3Si4. Others run beside it, so its net reaction needn't be the balance. On balance this route takes up no H2.", "net": {"reaction": "3/2 [RhCl(CO)2]2(g) + 11/2 SiH4(g) → Rh3Si4(s) + 3/2 SiCl2(g) + 6 CO(g) + 11 H2(g)", "electronic energy, and free energy at 200, 300 and 400 °C with each gas at 1 bar, in eV": {"rev-vdW-DF2": [-0.96, -8.41, -9.8, -11.21], "r²SCAN+rVV10": [-0.32, -7.77, -9.17, -10.57], "optB88-vdW": [-0.34, -7.79, -9.18, -10.59], "RPBE": [0.16, -7.29, -8.68, -10.09]}, "agreement": "The functionals agree on the sign at 300 °C, where they differ by up to 1.12 eV, or 12% of its mean size.", "by_other_methods": {"about": "Enthalpy at 298 K, partly from measurement. The gases and the solid's free atoms are in each method, in Gaussians, with rev-vdW-DF2's vibrations. The atoms condense by their elements' measured enthalpies of sublimation (CRC Handbook, 2000), and a compound forms from its elements in rev-vdW-DF2. It has no spin–orbit coupling, whose lowering of a heavy atom would put deposition further downhill. No rate or simulation uses it. Against the tabulated enthalpies of 12 reductions of gaseous halides and oxides by H₂, the mean absolute error was 0.46 eV (20% of the mean size) in ωB97M-V, 0.55 (23%) in ωB97M(2) and 0.35 (15%) in CCSD(T). So ωB97M-V missed our pass mark (0.5 eV and 15%). On the 26 reactions by which the slabs' methods were checked, the mean absolute error was 0.72 eV (21% of the mean size) in ωB97M-V, 0.85 (25%) in ωB97M(2) and 0.32 (9.4%) in CCSD(T). On the 3 that burn ligands, the mean absolute error was 1.68 eV (2.7% of the mean size) in ωB97M-V, 1.68 (2.7%) in ωB97M(2) and 0.32 (2.1%) in CCSD(T) (on the 1 that gave a value). No scored case had Rh or Ir.", "enthalpy_at_25_°C_eV": {"ωB97M-V": -3.99, "ωB97M(2)": -2.2}}}, "doses": [{"dose": "[RhCl(CO)2]2", "sum": "3/5 Rh3Si4(s) + 3/2 [RhCl(CO)2]2(g) → 12/5 Rh2Si(s) + 6 CO(g) + 3 Cl*", "steps": [{"step": "[RhCl(CO)2]2(g) → 2 RhCl(CO)2*", "times": "3/2", "rev-vdW-DF2": [-4.66, 0.0, 3.6, 3.6, 3.5], "r²SCAN+rVV10": [-5.03, 0.0, 3.6, 3.6, 3.5], "optB88-vdW": [-4.49, 0.0, 3.6, 3.6, 3.5], "RPBE": [-2.18, 0.0, 3.6, 3.5, 2.6]}, {"step": "RhCl(CO)2* → RhCl(CO)* + CO*", "times": "3", "note": "Its top is the highest of several saddles.", "rev-vdW-DF2": [0.12, 0.51, 8.0, 8.9, 9.6], "r²SCAN+rVV10": [0.22, 0.55, 7.5, 8.5, 9.3], "optB88-vdW": [0.07, 0.41, 9.1, 9.8, 10.4], "RPBE": [0.08, 0.13, 12.0, 12.2, 12.4], "bonds_at_the_saddle": "Rh–C 2.22 Å", "log10_prefactor": 13.4}, {"step": "RhCl(CO)* → RhCl* + CO*", "times": "3", "rev-vdW-DF2": [0.61, 0.98, 2.4, 4.2, 5.5], "r²SCAN+rVV10": [0.7, 1.0, 2.2, 4.0, 5.3], "optB88-vdW": [0.59, 0.94, 2.9, 4.6, 5.8], "RPBE": [0.66, 0.83, 4.0, 5.5, 6.6], "bonds_at_the_saddle": "Rh–C 2.67 Å", "log10_prefactor": 12.8}, {"step": "RhCl* → Rh* + Cl*", "times": "3", "rev-vdW-DF2": [0.05, 0.26, 9.7, 10.2, 10.5], "r²SCAN+rVV10": [0.08, 0.34, 8.9, 9.5, 10.0], "optB88-vdW": [0.02, 0.26, 9.7, 10.2, 10.5], "RPBE": [-0.12, 0.24, 10.0, 10.4, 10.7], "bonds_at_the_saddle": "Rh–Cl 2.38 Å", "log10_prefactor": 12.5}, {"step": "CO* → CO(g)", "times": "6", "rev-vdW-DF2": [1.28, 1.28, 3.1, 5.3, 6.8], "r²SCAN+rVV10": [1.32, 1.32, 2.7, 5.0, 6.5], "optB88-vdW": [1.23, 1.23, 3.6, 5.7, 7.2], "RPBE": [0.81, 0.81, 8.1, 9.4, 10.4], "log10_prefactor": 16.6}, {"step": "Rh* → Rh(s)", "times": "3", "reaction_energy_eV": {"rev-vdW-DF2": -0.7, "r²SCAN+rVV10": -0.77, "optB88-vdW": -0.65, "RPBE": -0.54}}, {"step": "2 Rh5Si3(s) → 5 Rh2Si(s) + Si*", "times": "0.48", "reaction_energy_eV": {"rev-vdW-DF2": 0.78, "r²SCAN+rVV10": 0.89, "optB88-vdW": 0.72, "RPBE": 0.79}}, {"step": "3/4 Rh(s) + Si* → 1/4 Rh3Si4(s)", "times": "4", "reaction_energy_eV": {"rev-vdW-DF2": -0.84, "r²SCAN+rVV10": -1.01, "optB88-vdW": -0.78, "RPBE": -0.84}}, {"step": "Rh3Si4(s) → 3 RhSi(s) + Si*", "times": "8/5", "reaction_energy_eV": {"rev-vdW-DF2": -0.31, "r²SCAN+rVV10": -0.2, "optB88-vdW": -0.33, "RPBE": -0.3}}, {"step": "5/2 RhSi(s) → 1/2 Rh5Si3(s) + Si*", "times": "1.92", "reaction_energy_eV": {"rev-vdW-DF2": 0.69, "r²SCAN+rVV10": 0.85, "optB88-vdW": 0.67, "RPBE": 0.67}}]}, {"dose": "SiH4", "sum": "12/5 Rh2Si(s) + 11/2 SiH4(g) + 3 Cl* → 8/5 Rh3Si4(s) + 3/2 SiCl2(g) + 11 H2(g)", "steps": [{"step": "SiH4(g) → SiH4*", "times": "11/2", "rev-vdW-DF2": [-0.42, 0.0, 5.2, 5.1, 5.1], "r²SCAN+rVV10": [-0.51, 0.0, 5.2, 5.1, 5.1], "optB88-vdW": [-0.37, 0.0, 5.2, 5.1, 5.1], "RPBE": [0.14, 0.14, 1.1, 1.6, 1.9]}, {"step": "SiH4* → SiH3* + H*", "times": "11/2", "rev-vdW-DF2": [-1.01, 0.09, 12.1, 12.3, 12.4], "r²SCAN+rVV10": [-1.13, 0.12, 11.8, 12.0, 12.2], "optB88-vdW": [-0.97, 0.05, 12.5, 12.6, 12.7], "RPBE": [-0.95, 0.05, 12.5, 12.6, 12.7], "bonds_at_the_saddle": "Si–H 1.60 Å", "log10_prefactor": 13.1}, {"step": "SiH3* → SiH2* + H*", "times": "11/2", "rev-vdW-DF2": [-0.09, 0.2, 11.1, 11.4, 11.6], "r²SCAN+rVV10": [-0.11, 0.19, 11.1, 11.4, 11.7], "optB88-vdW": [-0.14, 0.19, 11.1, 11.4, 11.7], "RPBE": [-0.1, 0.2, 11.0, 11.4, 11.6], "bonds_at_the_saddle": "Si–H 1.99 Å", "log10_prefactor": 13.1}, {"step": "SiH2* + Cl* → SiH2Cl*", "times": "11/2", "rev-vdW-DF2": [0.14, 0.24, 9.7, 10.1, 10.5], "r²SCAN+rVV10": [0.15, 0.27, 9.4, 9.9, 10.3], "optB88-vdW": [0.2, 0.27, 9.4, 9.9, 10.2], "RPBE": [0.21, 0.32, 8.8, 9.4, 9.8], "bonds_at_the_saddle": "Si–Cl 2.59 Å", "log10_prefactor": 12.2}, {"step": "SiH2Cl* → SiHCl* + H*", "times": "11/2", "rev-vdW-DF2": [-0.07, 0.4, 9.8, 10.4, 10.9], "r²SCAN+rVV10": [-0.1, 0.44, 9.3, 10.0, 10.6], "optB88-vdW": [-0.13, 0.41, 9.6, 10.3, 10.8], "RPBE": [-0.14, 0.37, 10.1, 10.7, 11.2], "bonds_at_the_saddle": "Si–H 2.38 Å", "log10_prefactor": 13.9}, {"step": "SiHCl* → SiCl* + H*", "times": "4", "rev-vdW-DF2": [0.07, 8.4, 9.2, 9.8], "r²SCAN+rVV10": [0.09, 0.53, 8.0, 8.9, 9.5], "optB88-vdW": [0.06, 0.57, 7.6, 8.6, 9.3], "RPBE": [-0.14, 0.35, 9.9, 10.5, 10.9], "bonds_at_the_saddle": "Si–H 1.99 Å", "log10_prefactor": 13.5}, {"step": "SiCl* → Cl* + Si*", "times": "4", "rev-vdW-DF2": [-0.34, 0.39, 8.2, 8.9, 9.4], "r²SCAN+rVV10": [-0.35, 0.46, 7.4, 8.3, 8.9], "optB88-vdW": [-0.38, 0.4, 8.0, 8.7, 9.3], "RPBE": [-0.28, 7.1, 8.0, 8.6], "bonds_at_the_saddle": "Si–Cl 2.31 Å", "log10_prefactor": 12.3}, {"step": "SiHCl* + Cl* → SiHCl2*", "times": "3/2", "rev-vdW-DF2": [0.26, 0.31, 9.1, 9.7, 10.1], "r²SCAN+rVV10": [0.27, 0.32, 9.0, 9.6, 10.0], "optB88-vdW": [0.31, 0.34, 8.8, 9.4, 9.9], "RPBE": [0.35, 0.41, 8.0, 8.8, 9.3], "bonds_at_the_saddle": "Cl–Si 2.40 Å", "log10_prefactor": 12.4}, {"step": "SiHCl2* → SiCl2* + H*", "times": "3/2", "rev-vdW-DF2": [-0.15, 0.34, 10.1, 10.7, 11.1], "r²SCAN+rVV10": [-0.17, 0.39, 9.7, 10.3, 10.8], "optB88-vdW": [-0.2, 0.36, 10.0, 10.6, 11.0], "RPBE": [-0.19, 0.33, 10.3, 10.9, 11.3], "bonds_at_the_saddle": "Si–H 2.40 Å", "log10_prefactor": 13.7}, {"step": "SiCl2* → SiCl2(g)", "times": "3/2", "rev-vdW-DF2": [2.71, 2.71, -10.9, -6.1, -2.8], "r²SCAN+rVV10": [3.11, 3.11, -15.2, -9.6, -5.7], "optB88-vdW": [2.66, 2.66, -10.4, -5.7, -2.4], "RPBE": [1.89, 1.89, -2.3, 1.0, 3.3], "log10_prefactor": 17.7}, {"step": "5 Rh2Si(s) + Si* → 2 Rh5Si3(s)", "times": "0.48", "reaction_energy_eV": {"rev-vdW-DF2": -0.78, "r²SCAN+rVV10": -0.89, "optB88-vdW": -0.72, "RPBE": -0.79}}, {"step": "1/2 Rh5Si3(s) + Si* → 5/2 RhSi(s)", "times": "1.92", "reaction_energy_eV": {"rev-vdW-DF2": -0.69, "r²SCAN+rVV10": -0.85, "optB88-vdW": -0.67, "RPBE": -0.67}}, {"step": "3 RhSi(s) + Si* → Rh3Si4(s)", "times": "8/5", "reaction_energy_eV": {"rev-vdW-DF2": 0.31, "r²SCAN+rVV10": 0.2, "optB88-vdW": 0.33, "RPBE": 0.3}}, {"step": "2 H* → H2*", "times": "11", "note": "Its top is the highest of several saddles.", "rev-vdW-DF2": [0.52, 0.73, 6.4, 7.7, 8.5], "r²SCAN+rVV10": [0.69, 0.84, 5.3, 6.7, 7.7], "optB88-vdW": [0.55, 0.88, 4.9, 6.4, 7.5], "RPBE": [0.46, 0.84, 5.3, 6.7, 7.7], "bonds_at_the_saddle": "H–H 1.30 Å", "log10_prefactor": 14.1}, {"step": "H2* → H2(g)", "times": "11", "rev-vdW-DF2": [0.05, 0.05, 11.7, 11.7, 11.6], "r²SCAN+rVV10": [0.05, 0.05, 11.7, 11.7, 11.6], "optB88-vdW": [0.07, 0.07, 11.6, 11.5, 11.5], "RPBE": [-0.01, 0.0, 12.4, 12.3, 12.1], "log10_prefactor": 12.2}]}]}, "competing_reactions": {"fastest_steps_of_each_reactant_and_ligand": {"RhCl(CO)2*": [{"step": "RhCl(CO)2* → Rh(CO)2* + Cl*, with no saddle by assumption", "note": "Many starts of RhCl(CO)2* fell apart as they relaxed on the learned potential PET-MAD, so the simulation lets it split and rejoin with no saddle, beside any path that has one. DFT didn't test that.", "reaction_energy_eV": {"rev-vdW-DF2": -0.63, "r²SCAN+rVV10": -0.65, "optB88-vdW": -0.7, "RPBE": -0.94}}, {"step": "RhCl(CO)2* → Rh(CO)2* + Cl*", "rev-vdW-DF2": [-0.63, 0.17, 11.2, 11.5, 11.7], "r²SCAN+rVV10": [-0.65, 0.21, 10.7, 11.1, 11.4], "optB88-vdW": [-0.7, 0.09, 12.0, 12.2, 12.3], "RPBE": [-0.94, 0.06, 12.4, 12.5, 12.6], "bonds_at_the_saddle": "Rh–Cl 3.19 Å", "log10_prefactor": 13.0}, {"step": "RhCl(CO)2* → RhCl(CO)* + CO*", "values": "as above"}, {"step": "RhCl(CO)2* → RhCl(CO)2(g)", "rev-vdW-DF2": [3.52, 3.52, -18.5, -12.1, -7.7], "r²SCAN+rVV10": [3.83, 3.83, -21.8, -14.8, -10.0], "optB88-vdW": [3.46, 3.46, -17.8, -11.6, -7.2], "RPBE": [2.0, 2.0, -2.3, 1.3, 3.7], "log10_prefactor": 18.8}], "SiH4*": [{"step": "SiH4* → SiH3* + H*", "values": "as above"}, {"step": "SiH4* → SiH4(g)", "rev-vdW-DF2": [0.42, 0.42, 11.1, 11.7, 12.1], "r²SCAN+rVV10": [0.51, 0.51, 10.1, 10.9, 11.5], "optB88-vdW": [0.37, 0.37, 11.6, 12.2, 12.5], "RPBE": [-0.14, 0.0, 13.0, 13.1, 13.1], "log10_prefactor": 15.4}, {"step": "SiH4* + Cl* → SiH3* + HCl*", "rev-vdW-DF2": [0.3, -1.7, 1.0, 2.9], "r²SCAN+rVV10": [0.33, 1.61, -2.8, 0.1, 2.1], "optB88-vdW": [0.4, 1.53, -1.9, 0.8, 2.8], "RPBE": [0.38, 1.44, -1.0, 1.6, 3.4], "bonds_at_the_saddle": "Si–H 1.95 Å, H–Cl 1.61 Å", "log10_prefactor": 14.3}], "H2*": [{"step": "H2* → H2(g)", "values": "as above"}, {"step": "H2* → 2 H*", "note": "Its top is the highest of several saddles.", "rev-vdW-DF2": [-0.52, 0.21, 8.6, 8.8, 9.0], "r²SCAN+rVV10": [-0.69, 0.15, 9.3, 9.4, 9.5], "optB88-vdW": [-0.55, 0.32, 7.4, 7.8, 8.1], "RPBE": [-0.46, 0.39, 6.7, 7.3, 7.7], "bonds_at_the_saddle": "H–H 1.30 Å", "log10_prefactor": 10.7}, {"step": "H2* + Cl* → HCl* + H*", "rev-vdW-DF2": [0.79, 1.01, -0.4, 1.3, 2.5], "r²SCAN+rVV10": [0.77, 1.01, -0.4, 1.3, 2.5], "optB88-vdW": [0.82, 1.09, -1.3, 0.6, 1.9], "RPBE": [0.87, 1.13, -1.7, 0.3, 1.6], "bonds_at_the_saddle": "H–H 1.14 Å, H–Cl 1.49 Å", "log10_prefactor": 10.2}], "CO*": [{"step": "CO* → CO(g)", "values": "as above"}, {"step": "CO* → C* + O*", "rev-vdW-DF2": [1.58, 2.48, -13.8, -9.2, -6.0], "r²SCAN+rVV10": [1.52, 2.57, -14.7, -10.0, -6.7], "optB88-vdW": [1.5, 2.41, -13.0, -8.6, -5.5], "RPBE": [1.65, 2.48, -13.8, -9.2, -6.0], "bonds_at_the_saddle": "C–O 2.26 Å", "log10_prefactor": 12.6}]}, "the_precursor_alone": {"about": "One dose and purge of the precursor on the clean face at 400 °C, in rev-vdW-DF2's simulation.", "gases_given_off_less_taken_up_per_nm2": {"CO(g)": 49, "RhCl(CO)2(g)": -13, "[RhCl(CO)2]2(g)": -5.9, "Cl2(g)": 4.9, "SiCl4(g)": 1.2}, "left_on_each_nm2": {"Cl*": 9.1, "SiCl3*": 0.31, "Rh*": 0.093}, "doubt": "For its gases to leave at 400 °C, the model's crowding has to weaken their binding: Cl2's by at least 2.2 eV. On a real face they may stay, or react in another way.", "one_of_its_routes": "RhCl(CO)2(g) → Rh(s) + 1/2 Cl2(g) + 2 CO(g)", "steps": [{"step": "RhCl(CO)2(g) → RhCl(CO)2*", "rev-vdW-DF2": [-3.52, 0.0, -1.6, 0.5, 2.0], "r²SCAN+rVV10": [-3.83, 0.0, -2.8, -0.5, 1.1], "optB88-vdW": [-3.46, 0.0, -1.8, 0.4, 1.8], "RPBE": [-2.0, 0.0, 1.5, 3.0, 3.6]}, {"step": "RhCl(CO)2* → RhCl(CO)* + CO*", "values": "as above"}, {"step": "RhCl(CO)* → RhCl* + CO*", "values": "as above"}, {"step": "RhCl* → Rh* + Cl*", "values": "as above"}, {"step": "CO* → CO(g)", "times": "2", "values": "as above"}, {"step": "2 Cl* → Cl2(g)", "times": "1/2", "note": "No minimum was found for Cl2*, whose pieces stand for it.", "rev-vdW-DF2": [4.43, 4.43, -31.4, -23.3, -17.6], "r²SCAN+rVV10": [4.84, 4.84, -35.8, -26.9, -20.7], "optB88-vdW": [4.54, 4.54, -32.5, -24.2, -18.4], "RPBE": [4.0, 4.0, -26.8, -19.5, -14.4], "log10_prefactor": 15.7}, {"step": "Rh* → Rh(s)", "values": "as above"}]}, "by_thermodynamics": {"about": "Each reactant's most favourable overall reaction by itself or with the film, whatever its rate, among the calculated solids and this network's gases, by rev-vdW-DF2's free energy at 300 °C.", "[RhCl(CO)2]2": {"reaction": "37/4 RhSi(s) + [RhCl(CO)2]2(g) → 9/4 Rh5Si3(s) + 2 SiO2(s) + 4 C(s) + 1/2 SiCl4(g)", "electronic energy, and free energy at 200, 300 and 400 °C with each gas at 1 bar, in eV": {"rev-vdW-DF2": [-11.32, -10.15, -9.94, -9.7], "r²SCAN+rVV10": [-12.28, -11.12, -10.9, -10.67], "optB88-vdW": [-11.66, -10.49, -10.28, -10.05], "RPBE": [-8.45, -7.28, -7.06, -6.83]}, "agreement": "The functionals agree on the sign at 300 °C, where they differ by up to 3.84 eV, or 40% of its mean size."}, "SiH4": {"reaction": "3 RhSi(s) + SiH4(g) → Rh3Si4(s) + 2 H2(g)", "electronic energy, and free energy at 200, 300 and 400 °C with each gas at 1 bar, in eV": {"rev-vdW-DF2": [-0.26, -0.77, -0.87, -0.97], "r²SCAN+rVV10": [-0.26, -0.77, -0.87, -0.97], "optB88-vdW": [-0.15, -0.66, -0.75, -0.85], "RPBE": [-0.06, -0.58, -0.67, -0.77]}, "agreement": "The functionals agree on the sign at 300 °C, where they differ by up to 0.20 eV, or 25% of its mean size."}, "H2": "none"}, "decomposition_in_the_gas": {"method": "Single points in Gaussian bases in our DFT code, on PBE0-D3(BJ) structures, for the single steps that a search with the learned potential OrbMol-v2 found likeliest. Saddles have transition-state theory's rates, and bonds that break without one a ceiling, from rejoining at every collision. The rates are for 10 Pa of the vapour in 100 Pa of N2, and are forward ones alone, so less is lost where the products rejoin. Surfaces, chains and routes of several steps aren't counted, and can be far faster. Against 5 measured rates of silanes' and aluminium alkyls' eliminations at high pressure, the rates were off by a mean factor of 18.1 in ωB97M-V, 19.8 in PBE0-D3(BJ) and 86.0 in r²SCAN-D4. As free-energy barriers, in ωB97M-V, 8 differences between them of over 0.2 eV (0.68 on average) were 29% off, and 100% had the right sign. So ωB97M-V missed our pass mark (tenfold, with differences under 50% off and 85% right in sign). No transition metal's rate was checked, nor the slowing at low pressure. These rates aren't in the simulation.", "[RhCl(CO)2]2": {"fastest_at_400_°C": "Rh2Cl2(CO)4 → Rh2Cl2(CO)3 + CO", "log10 of a ceiling on the calculated channels' forward rate per second at 200, 300 and 400 °C": {"ωB97M-V": [-3.2, 0.6, 3.3], "PBE0-D3(BJ)": [-6.4, -2.0, 1.1], "r²SCAN-D4": [-8.6, -3.8, -0.5], "ωB97M(2)": [-6.1, -1.8, 1.2]}, "notes_on_the_results": {"doubts": ["The splitting of Rh2Cl2(CO)4 isn't counted as decomposition. In ωB97M-V, under 0.1% of the formula units in 10 Pa are single RhCl(CO)2 at 100 °C, and 0.156% at 400 °C. The total lacks their reactions with each other, and the oligomers' own channels, but for a neutral ligand's loss."]}}, "SiH4": {"fastest_at_400_°C": "SiH4 → SiH2 + H2", "doubts": ["This molecule is one of the check's. At 837 °C and high pressure, ωB97M-V's rate for single molecules is 7.4 times too slow."], "log10 of the calculated channels' forward rate per second at 200, 300 and 400 °C": {"ωB97M-V": [-13.9, -9.4, -6.3], "PBE0-D3(BJ)": [-14.8, -10.2, -6.9], "r²SCAN-D4": [-15.2, -10.5, -7.2], "ωB97M(2)": [-14.9, -10.2, -7.0], "CCSD(T)": [-14.4, -9.8, -6.7]}}, "H2": {"fastest_at_400_°C": "H2 → 2 H", "log10 of a ceiling on the calculated channels' forward rate per second at 200, 300 and 400 °C": {"ωB97M-V": [-39.8, -31.6, -25.8], "PBE0-D3(BJ)": [-38.0, -30.1, -24.5], "r²SCAN-D4": [-39.4, -31.3, -25.6], "ωB97M(2)": [-39.8, -31.6, -25.8], "CCSD(T)": [-40.2, -31.9, -26.1]}}}}, "simulated_growth": {"about": "Simulated every 25 °C. Growth is the metal's atoms a nm² in the last cycle, and counts from 0.15. It's unlimited, as in chemical vapour deposition, if it's over 30 or if a dose of the precursor by itself still deposits over a quarter as much after 200 to 1,900 s of it, on the shared steps, which lack any traps or routes that this cycle's add. That deposit may then still be changing, by tenfold or more. What one reactant deposits otherwise is named at about that share, and etching is a net loss of the metal. Such rates assume an endless supply of gas. Self-limited growth needn't be saturated, since the cycle may clear the residues that stop a reactant by itself. A window is where growth is self-limited, the metal's share of the deposit is within 9 at.% of the film's, the precursor doesn't go on depositing with its residues, and no foreign solid is named. One is named only if it's favoured at the end of every dose (in unlimited growth, of the precursor's), among the elements and the incomplete set of compounds, nearly all binary, that were calculated. The face also has to hold over one atom a nm² of each of its foreign elements, even if only in whole ligands, so a solid may be favoured within a window too. Of several, the one that gains most for each of its atoms is named, though another may be more stable. Where the cycles swing, and no solid passes that test in all of them, one that passes it in over half of them is named. All four functionals put every checked deposition from a halide, a carbonyl or RuO4 too far uphill, by about half of its enthalpy's mean size, so a lack of growth, or etching, may be false even where they agree.", "doubt": "At 125 and 200 to 650 °C in rev-vdW-DF2; 150 and 225 to 650 °C in r²SCAN+rVV10; 175 to 650 °C in optB88-vdW; 250 to 650 °C in RPBE the deposit's ratio of Si to Rh is over an eighth off 1, so some or all of it is another silicide or the metal, though it counts as RhSi. Any metal from the precursor by itself grows at this compound face's rates, though it would soon cover the face, so such growth may be false. The precursor's carbon has no sink in the model's main runs, so any that stays shuts the face, and limits the growth by assumption. A lack of deposition by the precursor alone, or a window's upper end, is therefore no sign that it's stable. In the other limit, if its carbon can also become graphite with no barrier, which may be too easy, the precursor alone first goes on depositing at 325 °C in rev-vdW-DF2. Only bare C atoms and chains become graphite, so any other fragments can jam the face, and delay that by over 100 K. RhCl3 (which is assumed to be as volatile as RhI3) leaves as fast as its vapour pressure in the model allows at 550 to 625 °C in r²SCAN+rVV10. That rate is an upper bound, and the pressure can be several powers of ten off, so any etching, onset or end of growth there is unsure. In rev-vdW-DF2 at 275 °C more of the metal goes into Rh3Si4 than into RhSi. It counts as the film because the whole deposit is within 9 at.% of its composition. In rev-vdW-DF2 at 250 to 400 °C a dose converts or removes nearly all of the main solid in the one layer within reach, so with a deeper reach it might go on. Near or below the simulated amounts of Cl*, DFT's layers rebuild the face or react, so their saturation is unsure, and a real face may go on reacting.", "rev-vdW-DF2": {"°C": [100, 150, 200, 250, 300, 350, 400], "Rh in a cycle": [0, 0.1, 4.0, 26, 27, 29, 41], "Si in a cycle": [0, 0.14, 5.4, 34, 36, 39, 54], "Rh from the precursor alone, with no sink for its carbon": [0.01, 0.021, 0, 0.0072, 0.087, 1.1, 11], "Rh from the precursor alone, if its residues can form solids, and its carbon graphite, with no barrier": [0.01, 0.021, 0, 0.0072, 0.087, 1.1, 11], "C left in broken ligands by its first dose": [0, 0, 0, 0, 0, 0, 0], "at_100_°C_where_the_cycles_give_no_growth": {"left_on_each_nm2": {"Si*": 15, "Rh(CO)2*": 3.4, "Rh(CO)*": 0.48}, "most_limiting_step": "None was found within a few cycles, but making Rh(CO)2* → Rh(CO)* + CO* ten times faster both ways helps later. Over the last 20 of 200 more cycles the mean growth is 0.0063 with that haste, and 0.0016 without. No other step was followed so long."}}, "r²SCAN+rVV10": {"outcomes": {"50 to 125 °C": "no growth of RhSi", "150 °C": "self-limited growth", "175 to 200 °C": "self-limited growth, with solid SiO2 favoured", "275 to 400 °C": "self-limited growth; a dose converts or removes nearly all of the main solid within reach, so the amounts may depend on that assumed depth", "425 to 600 °C": "unlimited growth; a dose converts or removes nearly all of the main solid within reach, so the amounts may depend on that assumed depth", "625 to 650 °C": "unlimited growth"}, "°C": [100, 150, 200, 250, 300, 350, 400], "Rh in a cycle": [0, 3.0, 2.8, 5.3, 26, 27, 29], "Si in a cycle": [0, 3.9, 3.8, 7.1, 34, 36, 38], "Rh from the precursor alone, with no sink for its carbon": [0, 0, 0.016, 0, 0.0066, 0.055, 0.59], "Rh from the precursor alone, if its residues can form solids, and its carbon graphite, with no barrier": [0, 0, 0.016, 0, 0.0066, 0.055, 0.59], "C left in broken ligands by its first dose": [0, 0, 0, 0, 0, 0, 0], "at_125_°C_where_the_cycles_give_no_growth": {"left_on_each_nm2": {"Si*": 14, "Rh(CO)2*": 3.3, "SiCl*": 0.51, "Rh(CO)*": 0.36}, "most_limiting_step": "None was found within a few cycles, but making CO* → CO(g) ten times faster both ways helps later. Over the last 20 of 200 more cycles the mean growth is 0.0097 with that haste, and 0.0046 without. No other step was followed so long."}}, "optB88-vdW": {"outcomes": {"50 to 100 °C": "no growth of RhSi", "125 °C": "no growth of RhSi, with solid SiO2 favoured", "150 °C": "self-limited growth, with solid SiO2 favoured", "225 to 350 °C": "self-limited growth; a dose converts or removes nearly all of the main solid within reach, so the amounts may depend on that assumed depth", "375 to 525 °C": "unlimited growth; a dose converts or removes nearly all of the main solid within reach, so the amounts may depend on that assumed depth", "550 to 650 °C": "unlimited growth"}, "°C": [100, 150, 200, 250, 300, 350, 400], "Rh in a cycle": [0.031, 0.42, 7.2, 26, 27, 29, 39], "Si in a cycle": [0.041, 0.56, 9.7, 34, 36, 39, 52], "Rh from the precursor alone, with no sink for its carbon": [0.017, 0, 0, 0.009, 0.036, 0.48, 4.8], "Rh from the precursor alone, if its residues can form solids, and its carbon graphite, with no barrier": [0.017, 0, 0, 0.009, 0.036, 0.48, 4.8], "C left in broken ligands by its first dose": [0, 0, 0, 0, 0, 0, 0], "at_125_°C_where_the_cycles_give_no_growth": {"left_on_each_nm2": {"Si*": 15, "Rh(CO)2*": 3.6, "Rh(CO)*": 0.11}, "most_limiting_step": "CO* → CO(g), in the dose and purge of [RhCl(CO)2]2. Its barrier on the bare face is 1.23 eV. Made ten times faster both ways, it raises the growth a few cycles later from 0.067 to 0.14, the most of 15 tried that pile up no residue. Over the last 20 of 200 more cycles the mean growth is 0.14 with that haste, and 0.067 without."}}, "RPBE": {"outcomes": {"50 to 75 °C": "no growth of RhSi", "175 to 475 °C": "self-limited growth; a dose converts or removes nearly all of the main solid within reach, so the amounts may depend on that assumed depth", "500 to 650 °C": "unlimited growth; a dose converts or removes nearly all of the main solid within reach, so the amounts may depend on that assumed depth"}, "°C": [100, 150, 200, 250, 300, 350, 400], "Rh in a cycle": [0.23, 3.5, 9.1, 16, 20, 21, 22], "Si in a cycle": [0.23, 3.5, 9.3, 19, 27, 28, 30], "Rh from the precursor alone, with no sink for its carbon": [0.025, 0, 0, 0, 0.017, 0.14, 0.76], "Rh from the precursor alone, if its residues can form solids, and its carbon graphite, with no barrier": [0.025, 0, 0, 0, 0.017, 0.14, 0.76], "still_changing_in_the_last_cycle": "50 to 75 °C", "earlier_cycles_that_did_grow_where_the_last_doesn't,_if_ten_or_more": {"75 °C": 66}, "C left in broken ligands by its first dose": [0, 0, 0, 0, 0, 0, 0], "at_75_°C_where_the_cycles_give_no_growth": {"left_on_each_nm2": {"Cl*": 4.8, "SiCl2*": 4.2, "Rh(CO)*": 0.081, "RhCl(CO)*": 0.081}, "most_limiting_step": "SiCl3* + H* → SiHCl3*, in the dose and purge of SiH4. Its barrier on the bare face is 0.74 eV. Made ten times faster both ways, it raises the growth a few cycles later from 0.11 to 0.22, the most of 19 tried that pile up no residue. Over the last 20 of 200 more cycles the mean growth is 0.23 with that haste, and 0.11 without."}}, "rev-vdW-DF2, if every adsorbate crowds every other": {"50 to 100 °C": "no growth of RhSi", "175 °C": "self-limited growth, with solid SiO2 favoured", "200 to 325 °C": "self-limited growth, off the film's composition", "350 to 375 °C": "self-limited growth; a dose converts or removes nearly all of the main solid within reach, so the amounts may depend on that assumed depth", "400 to 475 °C": "unlimited growth; a dose converts or removes nearly all of the main solid within reach, so the amounts may depend on that assumed depth", "500 to 650 °C": "unlimited growth"}, "rev-vdW-DF2, if a metal atom can join or leave the film with one halogen, as at a kink": {"50 to 100 °C": "no growth of RhSi", "125 °C": "self-limited growth", "150 °C": "no growth of RhSi, with solid SiO2 favoured", "175 °C": "self-limited growth, with solid SiO2 favoured", "250 to 350 °C": "self-limited growth; a dose converts or removes nearly all of the main solid within reach, so the amounts may depend on that assumed depth", "375 to 500 °C": "unlimited growth; a dose converts or removes nearly all of the main solid within reach, so the amounts may depend on that assumed depth", "525 to 650 °C": "unlimited growth"}}, "one_simulated_cycle": {"about": "Cycle 6 of rev-vdW-DF2's simulation at 275 °C, on each nm². Only the largest amounts are given.", "doses": [{"dose": "[RhCl(CO)2]2", "gases_given_off_less_taken_up": {"CO(g)": 54, "[RhCl(CO)2]2(g)": -11, "RhCl(CO)2(g)": -4.8, "SiCl2(g)": 4.2, "SiCl4(g)": 0.14}, "left_after_its_purge": {"Cl*": 10, "SiCl3*": 3.3}, "change_in_solids": {"Rh2Si(s)": 16, "Rh3Si4(s)": -2.1, "Rh(s)": 1.2}}, {"dose": "SiH4", "gases_given_off_less_taken_up": {"H2(g)": 92, "SiH4(g)": -47, "SiCl2(g)": 4.8, "SiHCl3(g)": 1.8, "HCl(g)": 1.0}, "left_after_its_purge": {"Si*": 15, "Cl*": 3.8}, "change_in_solids": {"Rh2Si(s)": -16, "Rh3Si4(s)": 11, "Rh(s)": -1.2}}, {"dose": "H2", "gases_given_off_less_taken_up": {"HCl(g)": 1.6, "H2(g)": -0.79, "SiCl2(g)": 0.025}, "left_after_its_purge": {"Si*": 15, "Cl*": 2.2}, "change_in_solids": {}}]}, "simulated_window_up_to_400_°C": {"rev-vdW-DF2": "125 and 200 to 350 °C", "r²SCAN+rVV10": "150 and 225 to 400 °C", "optB88-vdW": "175 to 350 °C", "RPBE": "100 to 400 °C", "agreement": "All have one, and share 225 to 350 °C.", "rev-vdW-DF2, if every adsorbate crowds every other": "125 to 150 and 350 to 375 °C", "rev-vdW-DF2, if a metal atom can join or leave the film with one halogen, as at a kink": "125 and 200 to 350 °C", "what the precursor's own deposition leaves of each window if its carbon can also become graphite with no barrier": {"rev-vdW-DF2": "125 and 200 to 350 °C", "r²SCAN+rVV10": "150 and 225 to 400 °C", "optB88-vdW": "175 to 350 °C", "RPBE": "100 to 400 °C"}, "self-limited growth, without the window's other conditions": {"rev-vdW-DF2": "125 and 175 to 350 °C", "r²SCAN+rVV10": "150 to 400 °C", "optB88-vdW": "150 to 350 °C", "RPBE": "100 to 400 °C"}}}